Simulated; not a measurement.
{"formula": "GdWO4I", "space_group": "C2/m", "property": "refractive index and optical absorption", "method": {"name": "r²SCAN by independent particles, moved to HSE06's gap, without excitons, local fields, phonons or spin–orbit coupling", "program": "dft", "known_error": "We have no test on magnets, and in our tests on 54 other crystals with direct gaps over 1.2 eV, it missed the refractive index measured below the gap by 3% on average."}, "notes": ["In a magnet one shift for all transitions is crude, and those within an ion's own shell, which colour many such crystals, are missing. If p, d or f levels of W and I form a band edge, spin–orbit coupling mixes them, which can brighten a weak or forbidden transition, though not one that parity forbids, and can shrink the spread between polarisations. r²SCAN misplaces the f levels of Gd, so the transitions from or to them are unreliable.", "Spin–orbit coupling, which is left out, narrows the band gap by an estimated 0.06 eV, and may move the onsets by as much.", "The onsets share the error of HSE06's gap. We have no test on such crystals, and in our tests on other compounds of early transition metals HSE06 was usually wider than the measured gap, mostly an edge of absorption, by 0.4 to 1.0 eV.", "The remaining notes are on the crystal's structure and ground state.", "The gap in r²SCAN is typically 20 to 30% too narrow, by our tests.", "r²SCAN can choose the wrong magnetic order, or give one to a crystal that really has none."], "caution": "The crystal's structure or ground state is in some doubt; see the notes after the results.", "values": {"refractive_index_at_long_wavelengths": 2.07, "electronic_permittivity": 4.28, "refractive_index_at_589_nm": 2.15, "refractive_index_at_589_nm_by_polarisation": {"along b": 2.02, "at 22° from c": 2.19, "at 39° from a": 2.24}, "birefringence_at_long_wavelengths": 0.178, "birefringence_at_589_nm": 0.222, "abbe_number": null, "onset_of_direct_absorption_at_1_per_μm_eV": 2.56, "onset_above_band_gap_eV": 0.6, "onset_of_direct_absorption_at_10_per_μm_eV": 4.23, "direct_absorption_at_589_nm_per_μm": 0, "efficiency_of_an_ideal_solar_cell_0.5_μm_thick_by_direct_absorption_percent": 8.1}, "structure": {"cell": {"a": 10.924, "b": 7.254, "c": 7.127, "beta": 106.24}, "sites": [["Gd", "4i", 0.2452, 0, 0.1374], ["W", "4i", 0.3665, 0, 0.7386], ["O", "4i", 0.3058, 0, 0.481], ["O", "4i", 0.4648, 0, 0.1968], ["O", "8j", 0.1915, 0.31, 0.1492], ["I", "4i", 0.0196, 0, 0.7528]], "relaxed_in": "r²SCAN", "starting_structure": "a calculated one from the Open Quantum Materials Database"}, "ground_state": {"method": "r²SCAN", "program": "dft", "energy_above_hull_meV_per_atom": 25, "magnetic_order": "ferromagnetic", "kind_of_order_is_decided_in_this_method": false}, "notes_on_the_results": {"notes": ["Every transition is moved up by 0.83 eV, which makes the least direct gap 2.27 eV, as in HSE06. The band gap in HSE06 is 1.96 eV, and without phonons nothing is absorbed between the two.", "The transition across r²SCAN's least direct gap, at Γ, is forbidden or nearly so: its Kane energy 2|p|²/m is under 0.01 eV. The first transition at that point whose mean Kane energy is 1 eV or more lies 2.25 eV higher.", "Some polarisation reaches 1 per μm at 2.52 eV, and at 3.58 eV all of them do, a spread of 1.05 eV. The first polarisation lies at 53° from c and the last along b, 90° apart.", "Up to 9 eV, the mean ε₂, smoothed by 0.1 eV, has peaks of 1.5 at 4.8 eV and 6.1 at 6.8 eV.", "The mean index rises by 0.1158 from 656 to 486 nm, for an Abbe number of 9.9, which doesn't count, since the crystal absorbs at or near those wavelengths.", "Sunlight (AM1.5G) offers 15.4 mA/cm² above the band gap of 1.96 eV, of which a film 500 nm thick on a mirror, with no reflection at its front, absorbs 5.4 by direct transitions. With only the radiative loss of a perfect absorber with that gap, a film's efficiency would be 8.1%. With so indirect a gap a real film also absorbs with a phonon's help, as silicon does, and could be far more efficient.", "The remaining notes are on the crystal's structure and ground state.", "The magnetic order is undecided, since the lowest states are too close to rank with confidence.", "The gap depends on the order: in r²SCAN and on the same k-points, another state, with opposed spins and no net moment, has a gap that is 0.07 eV wider."]}, "run_times": {"this_property": ["HSE06 single point with band energies (14 atoms, 30 k-points, bands at 5 k-points, spin-polarised): 58 s on 16 vCPUs (Intel Xeon).", "r²SCAN single point with independent-particle optics (14 atoms, 144 k-points, 72-point k-mesh for the optics, 167 bands, k·p interpolation between the k-points, spin-polarised): 3.1 min on 16 vCPUs (Intel Xeon).", "r²SCAN single point with independent-particle optics (14 atoms, 144 k-points, 1 k-point for the optics, 54 empty bands, spin-polarised): 59 s on 16 vCPUs (Intel Xeon).", "Together these used 81 vCPU-minutes."]}}